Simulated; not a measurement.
{"material": "amorphous Hf₆₂Si₃₈ oxynitride with 27% N", "family": "amorphous high-κ oxides", "design": {"base": "Hf", "second": "Si", "second_percent": 38, "third": null, "third_percent": 0, "fourth": null, "fourth_percent": 0, "nitrogen": 27}, "nominal_atomic_percent": {"Hf": 22.45, "N": 17.22, "O": 46.57, "Si": 13.76}, "method": "One cell of this glass, which learned potentials quenched from the melt and DFT then relaxed. One cell's values scatter about the glass's. Springs kept the hot anions from pairing. So fast a quench leaves more disorder than a real glass has, and the composition may really crystallise or unmix. VASP then calculated the cells in r²SCAN+rVV10 at one k-point, without spin. A cell counts as relaxed if no force is over 0.15 eV/Å. A learned potential proposes how the ions follow a strain or a field, and directions in which it slides are pinned. That can leave one cell's modulus a fifth too high. The moduli are Voigt's averages, an upper bound. Neighbours are counted within 1.32 times the cation's usual distance to its three nearest anions, and their means are over the cations. The mean bond length averages each kind of bond's median. The formation energy is from the elements' crystals and molecules, whose runs had their own cutoff and k-meshes, with no correction. The electrons' responses are plain r²SCAN's. The spectrum is of independent electrons on a finer mesh, with the empty bands raised by HSE06's shift. Tauc's line is fitted where α is 30,000 to 200,000 per cm, and no gap is given where it ends well below the cells' lowest transitions. The index is at 633 nm, from ε∞ in a finite field, with that spectrum's dispersion.", "check_against_measurements": {"summary": "Against measurements on dense films and bulk glasses of oxides and oxynitrides, this method's mean error, and its root-mean-square error in a change, were: density 1% low and 5% (45 cases); Young's modulus 18% low and 21% (29 cases); index 1% high and 3% (34 cases); dielectric constant κ 3% low and 37% (76 cases); Tauc gap 13% low and 23% (31 cases, and 1 with no value). Over amorphous materials of all sorts, they were 1% high and 2% for 50 bond lengths, and 1% high and 13% for 53 coordination numbers. No formation energy or thermal conductivity was compared.", "properties": {"density": {"bar": "met", "least_change_taken_as_resolved": "12%"}, "Young's modulus": {"bar": "missed, with an error in a change of 21% (23% among films), against a bar of 11% and 64% for predicting no change", "least_change_taken_as_resolved": "26%"}, "refractive index": {"bar": "missed, with an error in a change of 4.1% among films, against a bar of 3.5% and 19% for predicting no change", "least_change_taken_as_resolved": "7%"}, "dielectric constant κ": {"bar": "missed, with an error in a change of 37% (45% among films), against a bar of 15% and 90% for predicting no change", "least_change_taken_as_resolved": "57%"}, "Tauc gap": {"bar": "missed, with an error in a change of 23%, against a bar of 9% and 39% for predicting no change", "least_change_taken_as_resolved": "26%"}, "mean bond length": {"bar": "missed, with an error in a change of 2.7% among films, against a bar of 2% and 22% for predicting no change", "least_change_taken_as_resolved": "4%"}, "mean coordination number": {"bar": "missed, with an error in a change of 13% (15% among films), against a bar of 10% and 69% for predicting no change", "least_change_taken_as_resolved": "17%"}}}, "atoms_in_the_cell": {"Hf": 23, "N": 18, "O": 49, "Si": 15}, "density_g_per_cm3": 6.734, "youngs_modulus_gpa": 99.208, "mean_coordination": 5.184, "mean_bond_length_angstrom": 1.971, "formation_energy_ev_per_atom": -2.813, "static_dielectric_constant": 13.079, "refractive_index": 2.003, "tauc_gap_ev": 3.915, "bulk_modulus_gpa": 87.075, "shear_modulus_gpa": 37.863, "electronic_dielectric_constant": 3.873, "hse06_gap_between_levels_at_gamma_ev": 4.26, "failures": [], "structure_from_the_learned_potential": {"cubic_cell_side_angstrom": 11.122, "positions_angstrom": {"Hf": [[7.159, 7.258, 2.536], [5.485, 1.532, 2.372], [10.501, 2.467, 3.211], [4.055, 7.505, 0.896], [7.017, 7.513, 8.071], [8.276, 4.736, 4.635], [0.286, 1.391, 11.024], [0.989, 4.939, 7.592], [10.915, 10.96, 5.062], [4.698, 1.826, 6.022], [3.446, 0.518, 10.444], [10.578, 1.846, 7.433], [6.722, 10.471, 0.38], [1.722, 5.974, 10.301], [10.09, 7.461, 6.885], [9.776, 7.34, 9.872], [7.4, 4.203, 0.979], [3.471, 9.546, 5.685], [1.979, 10.242, 2.497], [8.952, 4.174, 8.879], [1.658, 4.532, 2.081], [7.809, 0.999, 5.131], [6.859, 1.908, 8.848]], "N": [[1.7, 2.645, 7.473], [0.82, 6.812, 6.171], [9.414, 0.406, 3.712], [2.492, 4.562, 9.123], [5.695, 8.719, 6.875], [0.152, 1.98, 5.335], [5.436, 6.183, 7.656], [3.83, 7.3, 5.398], [6.535, 7.729, 4.387], [6.182, 8.571, 1.084], [0.238, 4.363, 3.505], [10.35, 3.93, 7.451], [7.737, 8.078, 9.912], [7.238, 0.628, 1.923], [2.95, 2.314, 4.905], [1.683, 9.583, 4.627], [0.199, 6.261, 8.98], [10.354, 8.8, 8.443]], "O": [[4.785, 6.885, 2.714], [5.861, 1.685, 4.36], [8.766, 2.115, 8.443], [3.572, 0.581, 2.899], [3.284, 8.241, 7.708], [0.387, 5.301, 0.605], [4.955, 0.498, 0.598], [4.151, 1.981, 9.055], [0.894, 6.894, 3.721], [9.332, 0.567, 6.35], [3.042, 8.998, 1.531], [4.644, 3.611, 6.949], [6.698, 4.743, 5.718], [7.574, 5.312, 2.918], [3.913, 0.113, 6.526], [8.719, 6.281, 8.105], [0.077, 9.578, 2.394], [10.606, 8.083, 0.353], [10.419, 3.132, 10.25], [9.857, 5.839, 5.174], [6.856, 6.129, 0.655], [10.832, 0.423, 9.307], [7.383, 3.137, 10.451], [6.599, 1.496, 6.846], [9.205, 5.235, 10.729], [7.142, 10.297, 5.064], [8.152, 8.198, 6.478], [9.282, 3.706, 1.634], [10.511, 8.794, 5.291], [6.904, 0.17, 9.749], [4.456, 9.345, 3.993], [1.811, 0.16, 0.586], [5.114, 7.224, 10.243], [9.058, 7.799, 2.508], [2.847, 5.878, 1.03], [8.893, 9.977, 1.203], [1.708, 9.927, 9.063], [0.493, 3.02, 1.279], [2.953, 3.023, 2.317], [2.63, 7.771, 10.266], [1.131, 1.084, 3.142], [0.491, 10.901, 7.026], [6.968, 4.046, 8.175], [1.995, 2.045, 10.079], [1.451, 4.479, 5.606], [5.865, 3.313, 1.783], [4.099, 9.912, 9.736], [8.691, 2.854, 4.307], [9.974, 1.16, 1.337]], "Si": [[10.327, 4.154, 0.422], [2.617, 1.825, 3.358], [0.866, 8.065, 4.919], [0.389, 5.597, 4.741], [6.882, 8.835, 5.624], [0.191, 10.174, 8.458], [1.596, 2.782, 5.769], [2.722, 2.9, 8.832], [4.832, 7.729, 4.11], [5.87, 4.644, 7.122], [10.005, 8.786, 1.658], [4.546, 7.391, 6.906], [8.871, 0.255, 2.134], [2.968, 8.909, 9.171], [6.55, 7.503, 10.911]]}}, "structure_relaxed_by_dft": {"cubic_cell_side_angstrom": 11.111, "positions_angstrom": {"Hf": [[7.146, 7.258, 2.57], [5.494, 1.51, 2.32], [10.502, 2.448, 3.211], [4.103, 7.486, 0.814], [6.885, 7.543, 8.196], [8.244, 4.707, 4.636], [0.319, 1.39, 11.026], [0.969, 4.924, 7.591], [10.933, 10.947, 5.054], [4.712, 1.831, 5.956], [3.466, 0.499, 10.427], [10.539, 1.845, 7.437], [6.809, 10.432, 0.324], [1.713, 5.968, 10.297], [10.011, 7.448, 6.902], [9.771, 7.367, 9.884], [7.424, 4.23, 0.981], [3.447, 9.541, 5.698], [2.046, 10.196, 2.505], [8.913, 4.188, 8.906], [1.689, 4.532, 2.073], [7.808, 0.984, 5.127], [6.827, 1.938, 8.821]], "N": [[1.708, 2.652, 7.465], [0.765, 6.791, 6.165], [9.412, 0.388, 3.72], [2.48, 4.549, 9.15], [5.619, 8.698, 6.877], [0.162, 1.972, 5.332], [5.37, 6.161, 7.618], [3.766, 7.283, 5.351], [6.474, 7.728, 4.401], [6.155, 8.585, 1.119], [0.252, 4.353, 3.495], [10.306, 3.942, 7.455], [7.8, 8.251, 9.978], [7.263, 0.624, 1.878], [2.957, 2.342, 4.866], [1.652, 9.558, 4.65], [0.187, 6.262, 8.98], [10.34, 8.805, 8.429]], "O": [[4.785, 6.877, 2.67], [5.882, 1.649, 4.308], [8.741, 2.131, 8.43], [3.592, 0.559, 2.898], [3.212, 8.258, 7.632], [0.402, 5.29, 0.623], [4.981, 0.446, 0.581], [4.186, 1.989, 9.082], [0.846, 6.894, 3.717], [9.325, 0.573, 6.35], [3.026, 8.911, 1.478], [4.608, 3.578, 6.947], [6.646, 4.695, 5.692], [7.577, 5.307, 2.913], [3.913, 0.134, 6.491], [8.616, 6.325, 8.227], [0.113, 9.574, 2.423], [10.623, 8.04, 0.399], [10.42, 3.124, 10.249], [9.808, 5.809, 5.18], [6.865, 6.162, 0.652], [10.808, 0.429, 9.318], [7.403, 3.187, 10.414], [6.595, 1.532, 6.815], [9.202, 5.232, 10.766], [7.135, 10.266, 5.106], [8.066, 8.149, 6.553], [9.284, 3.683, 1.648], [10.452, 8.783, 5.322], [6.895, 0.195, 9.703], [4.364, 9.325, 3.949], [1.854, 0.16, 0.614], [5.299, 7.295, 10.076], [9.036, 7.83, 2.547], [2.878, 5.871, 1.001], [8.928, 9.97, 1.191], [1.697, 9.917, 9.096], [0.518, 3.02, 1.281], [2.954, 2.982, 2.257], [2.739, 7.709, 10.179], [1.14, 1.044, 3.156], [0.502, 10.901, 7.031], [6.936, 4.055, 8.158], [2.007, 2.008, 10.047], [1.433, 4.478, 5.606], [5.888, 3.298, 1.745], [4.117, 9.897, 9.667], [8.687, 2.842, 4.314], [10.008, 1.159, 1.364]], "Si": [[10.333, 4.139, 0.441], [2.622, 1.807, 3.332], [0.817, 8.052, 4.929], [0.363, 5.581, 4.742], [6.838, 8.805, 5.66], [0.182, 10.178, 8.461], [1.604, 2.781, 5.755], [2.74, 2.896, 8.821], [4.777, 7.709, 4.071], [5.826, 4.633, 7.107], [10.028, 8.778, 1.695], [4.491, 7.35, 6.849], [8.885, 0.252, 2.137], [2.967, 8.905, 9.119], [6.638, 7.577, 10.944]]}}, "run_times": ["melt and quench on the learned potential PET-MAD-S 1.6 (with VASP's single points, to correct its pressure), 6 runs (97 to 105 atoms): 3,167 to 5,282 s each on 4 vCPUs (AMD EPYC, Intel Xeon).", "r²SCAN+rVV10 relaxation in VASP, 6 runs (97 to 105 atoms): 215 to 922 s each on 16 vCPUs (AMD EPYC).", "r²SCAN response to a field in VASP, 4 runs (97 to 105 atoms): 958 to 2,479 s each on 16 vCPUs (AMD EPYC, Intel Xeon).", "r²SCAN+rVV10 force constants in VASP, 4 runs (97 to 105 atoms): 517 to 1,013 s each on 16 vCPUs (AMD EPYC, Intel Xeon).", "r²SCAN+rVV10 elastic constants in VASP, with no result: 1,484 s on 16 vCPUs (AMD EPYC).", "HSE06 levels in VASP, 4 runs (97 to 105 atoms): 152 to 248 s each on 16 vCPUs (AMD EPYC, Intel Xeon).", "r²SCAN optical spectrum in VASP, 4 runs (97 to 105 atoms): 465 to 785 s each on 16 vCPUs (AMD EPYC).", "r²SCAN+rVV10 elastic constants in VASP, 5 runs (97 to 105 atoms): 934 to 1,368 s each on 16 vCPUs (AMD EPYC, Intel Xeon)."]}